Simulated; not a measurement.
{"formula": "C15H13ClN2O2S", "space_group": "P-1", "property": "spin–orbit splittings at the band edges", "method": {"name": "r²SCAN with spin–orbit coupling", "program": "dft", "known_error": "In our tests on 11 semiconductors with no atom heavier than tellurium, r²SCAN's split-off energies were typically 5% under the measured ones (in Carrier and Wei, arXiv:cond-mat/0403409), while its gaps are usually too narrow, and its spin splittings have had only one test against measurement (Sakano et al., arXiv:1205.3005)."}, "notes": ["The bands, and so the gap, were made self-consistent with spin–orbit coupling, with no atom moved.", "The crystal has an inversion, which with time reversal keeps every level twofold, so no band's spins are split.", "Coordinates of k are in the reciprocal axes of the conventional cell.", "The remaining notes are on the crystal's structure and ground state.", "In a crystal of molecules, the gap in r²SCAN+rVV10 was typically 35 to 45% narrower than by G₀W₀ in our tests."], "values": {"r²SCAN_gap_without_the_coupling_eV": 2.36, "r²SCAN_gap_with_the_coupling_eV": 2.36, "valence_top_at": "Γ", "conduction_bottom_at": "zone-boundary point k = (0.5, 0, −0.5)", "valence_spin_splitting_meV": 0, "valence_spin_splitting_coefficient_α_eV_Å": 0, "conduction_spin_splitting_meV": 0, "conduction_spin_splitting_coefficient_α_eV_Å": 0}, "structure": {"cell": {"a": 6.081, "b": 9.97, "c": 11.435, "alpha": 93.91, "beta": 93.88, "gamma": 93.91}, "sites": [["C", "2i", 0.0003, 0.3663, 0.3024], ["C", "2i", 0.001, 0.6531, 0.095], ["C", "2i", 0.0222, 0.7863, 0.2815], ["C", "2i", 0.0585, 0.8861, 0.8179], ["C", "2i", 0.0874, 0.3122, 0.7986], ["C", "2i", 0.1236, 0.2, 0.1644], ["C", "2i", 0.1565, 0.3284, 0.2242], ["C", "2i", 0.1807, 0.7197, 0.6788], ["C", "2i", 0.2041, 0.7128, 0.0706], ["C", "2i", 0.2104, 0.8461, 0.7394], ["C", "2i", 0.2246, 0.8461, 0.2544], ["C", "2i", 0.2447, 0.9888, 0.4296], ["C", "2i", 0.318, 0.8081, 0.1502], ["C", "2i", 0.3467, 0.4242, 0.205], ["C", "2i", 0.3877, 0.405, 0.6821], ["H", "2i", 0.0198, 0.4657, 0.3484], ["H", "2i", 0.0503, 0.1862, 0.6378], ["H", "2i", 0.0921, 0.419, 0.9679], ["H", "2i", 0.0786, 0.9844, 0.8653], ["H", "2i", 0.0845, 0.0281, 0.4081], ["H", "2i", 0.2246, 0.9068, 0.4879], ["H", "2i", 0.2762, 0.6839, -0.0108], ["H", "2i", 0.2967, 0.6883, 0.6161], ["H", "2i", 0.3515, 0.9145, 0.7258], ["H", "2i", 0.3561, 0.0698, 0.4729], ["H", "2i", 0.3705, 0.4806, 0.3828], ["H", "2i", 0.3649, 0.4378, 0.8533], ["H", "2i", 0.4776, 0.8549, 0.1334], ["O", "2i", 0.3418, 0.9443, 0.3256], ["O", "2i", 0.4256, 0.4325, 0.1096], ["N", "2i", 0.2894, 0.3823, 0.7807], ["N", "2i", 0.4265, 0.5045, 0.304], ["S", "2i", 0.3069, 0.341, 0.5452], ["Cl", "2i", 0.3107, 0.1398, 0.0699]], "relaxed_in": "r²SCAN+rVV10", "starting_structure": "a measured one from the Crystallography Open Database"}, "ground_state": {"method": "r²SCAN+rVV10", "program": "dft", "energy_above_hull_meV_per_atom": 250, "magnetic_order": "none"}, "notes_on_the_results": {"notes": ["Without the coupling, the valence edge at Γ has three levels within 230 meV. With it, the second pair of levels there lies 63 meV lower than the first, and the third 230 meV lower. The closest fit to one threefold level has a split-off energy of under 1 meV. That doesn't count as a value, since unrelated levels can fit so small an energy by chance.", "Without the coupling, the conduction edge isn't a threefold level that lies clear of the other bands, so it gets no split-off energy."]}, "run_times": {"this_property": ["r²SCAN single point, 2 runs (68 atoms): 10 s (16 k-points) and 32 s (60 k-points) on 16 vCPUs (Intel Xeon).", "r²SCAN single point with band energies, 2 runs (68 atoms, 16 k-points): 14 s (bands at 38 k-points) and 22 s (bands at 86 k-points) on 16 vCPUs (AMD EPYC).", "r²SCAN+SOC single point with band energies (68 atoms, 16 k-points, with a search for the band edges over many further k-points): 56 s on 16 vCPUs (Intel Xeon).", "Together these used 36 vCPU-minutes."]}}